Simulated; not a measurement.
{"formula": "C9H6CoN6O2", "space_group": "C2/m", "property": "relaxed structure and formation energy", "method": {"name": "r²SCAN+rVV10", "program": "dft", "known_error": "On molecular and organic crystals with hydrogen in our tests, none with a Hubbard U, it put 14 formation energies 0.1 eV per atom below their measured enthalpies, and made volumes 5% too small, on average. Its competing phases and elements may have used any of our builds. Put on one zero, their energies agreed within 0.13 meV per atom in nine of ten, but about one magnetic run in fifty ended in another state."}, "notes": ["The hull is built from a list of measured and predicted phases of these elements, in the same method. Most of those were relaxed by a learned potential and then loosely by DFT, which in a few left the potential's cell as it was.", "In our tests the cohesive energies of 22 transition metals missed by 0.4 eV per atom on average, and a compound carries its elements' errors in proportion.", "The formation energy leaves out zero-point energy, which matters with so much hydrogen.", "An organic compound can lie far above the hull and still keep, since its bonds change only over high barriers.", "The groups are judged by their atoms' distances, and leave out bonds to metals.", "A label such as C1 counts that element's sites, in the structure's order.", "The formation energy is relative to ferromagnetic fcc Co (lower in r²SCAN+rVV10 than its usual form), graphite, O₂ molecules, N₂ molecules and H₂ molecules.", "Our list of phases has no other structure of this formula, so none was compared.", "r²SCAN makes azides too stable beside N₂. In our tests without dispersion, 11 metal azides all came out below their measured formation enthalpies (Gray and Waddington, 1956, Proc. R. Soc. Lond. A 235, 106), by 0.5 to 1.1 eV for each N₃ group. So an azide can seem stable though the real one would release energy by giving off N₂.", "Without a U, the gap in r²SCAN+rVV10 of a compound with moments on an open d shell can be several times too narrow.", "r²SCAN+rVV10 can choose the wrong magnetic order, or give one to a crystal that really has none."], "caution": "Some of these results are doubtful; see the notes after them.", "structure": {"cell": {"a": 14.228, "b": 7.04, "c": 11.25, "beta": 117.32}, "sites": [["Co", "4e", 0.25, 0.25, 0], ["C", "4i", 0.1247, 0, 0.3659], ["C", "4i", 0.1312, 0, 0.6169], ["C", "4i", 0.1443, 0, 0.7567], ["C", "8j", 0.1238, 0.1719, 0.4267], ["C", "8j", 0.1272, 0.1705, 0.5517], ["C", "8j", 0.1454, 0.1535, 0.1788], ["O", "8j", 0.151, 0.1596, 0.811], ["N", "4i", 0.1324, 0, 0.244], ["N", "4i", 0.3393, 0, 0.0259], ["N", "4i", 0.4301, 0, 0.1082], ["N", "4i", 0.4827, 0, 0.8114], ["N", "8j", 0.1646, 0.0976, 0.0814], ["H", "8j", 0.12, 0.3055, 0.3773], ["H", "8j", 0.1272, 0.3027, 0.6012], ["H", "8j", 0.1389, 0.2993, 0.2028]], "relaxed_in": "r²SCAN+rVV10", "before_relaxation": {"source": "a measured one from the Crystallography Open Database", "space_group": "C2/m", "cell": {"a": 14.5, "b": 7.136, "c": 11.309, "beta": 116.94}, "sites": [["Co", "4e", 0.25, 0.25, 0], ["C", "4i", 0.1221, 0, 0.3651], ["C", "4i", 0.1314, 0, 0.616], ["C", "4i", 0.1472, 0, 0.7578], ["C", "8j", 0.1219, 0.1693, 0.4255], ["C", "8j", 0.1266, 0.1679, 0.5512], ["C", "8j", 0.1443, 0.151, 0.179], ["O", "8j", 0.1545, 0.1577, 0.8108], ["N", "4i", 0.1296, 0, 0.2425], ["N", "4i", 0.34, 0, 0.0293], ["N", "4i", 0.4294, 0, 0.1095], ["N", "4i", 0.4847, 0, 0.8138], ["N", "8j", 0.1663, 0.0967, 0.0845], ["H", "8j", 0.1185, 0.2845, 0.3816], ["H", "8j", 0.1266, 0.2831, 0.5933], ["H", "8j", 0.1393, 0.278, 0.2006]]}}, "values": {"formation_energy_eV_per_atom": -0.077, "energy_above_hull_meV_per_atom": 270, "cohesive_energy_eV_per_atom": 5.2, "band_gap_eV": 1.5, "gap_is_direct": false, "least_direct_gap_eV": 1.51, "density_g_per_cm3": 1.92, "volume_Å3_per_atom": 10.43, "magnetic_order": "ferromagnetic", "kind_of_order_is_decided_in_this_method": false, "net_moment_μB_per_formula_unit": 3.0, "covalent_groups_of_non_metals_per_formula_unit": {"C9H6N3O2": 1, "N3": 1}, "dimensions_of_bonding": 2, "is_polar": false, "nearest_neighbours_Å": {"C–H": 1.08, "N–N": 1.15, "C–O": 1.26, "C–N": 1.31, "C–C": 1.39, "Co–O": 2.04}, "neighbours": {"Co": "2 O at 2.04 Å and 4 N (2 at 2.11 and 2 at 2.12 Å) [CoO₂N₄ octahedron, angles 87 to 93°]", "C1": "2 C at 1.39 Å and 1 N at 1.43 Å", "C2": "3 C (2 at 1.39 and 1 at 1.50 Å)", "C3": "2 O at 1.26 Å (126° apart) and 1 C at 1.50 Å", "C4 and C5": "1 H at 1.08 Å and 2 C at 1.39 Å (C–C–C 119 to 121°)", "C6": "1 H at 1.08 Å and 2 N at 1.31 and 1.37 Å (N–C–N 110°)", "O": "1 C at 1.26 Å and 1 Co at 2.04 Å (C–O–Co 130°)", "N1": "3 C (2 at 1.37 and 1 at 1.43 Å)", "N2": "1 N at 1.20 Å and 2 Co at 2.11 Å", "N3": "2 N at 1.15 and 1.20 Å (179° apart)", "N4": "1 N at 1.15 Å", "N5": "1 C at 1.31 Å, 1 N at 1.37 Å (C–N–N 108°) and 1 Co at 2.12 Å", "H1, H2 and H3": "1 C at 1.08 Å"}, "shortest_distances_of_other_pairs_Å": {"Co–Co": 3.52}, "lowest_mixture_of_other_formulas": [{"formula": "C3H6N6", "space_group": "P2_1/c", "share_of_atoms": 0.417, "formation_energy_eV_per_atom": -0.23}, {"formula": "C", "share_of_atoms": 0.278}, {"formula": "NH4CH2O2N", "space_group": "Ibam", "share_of_atoms": 0.153, "formation_energy_eV_per_atom": -0.731, "structure_is_from": "the Materials Project"}, {"formula": "Co3O4", "space_group": "Fd-3m", "share_of_atoms": 0.097, "formation_energy_eV_per_atom": -1.409, "structure_is_from": "the Materials Project"}, {"formula": "N2", "space_group": "P4_2/mnm", "share_of_atoms": 0.056, "formation_energy_eV_per_atom": -0.047, "structure_is_from": "the Materials Project"}], "energy_above_that_mixture_meV_per_atom": 270}, "measured": ["Measured at 200 K: a = 14.500 Å, b = 7.136 Å, c = 11.309 Å and β = 116.94° (Aharen et al., Dalton transactions, 2013; COD 7022775). The relaxed volume is 4.0% smaller. In the measured cell, the relaxed fractional coordinates put every atom but H within 0.06 Å of its measured place, and every H within 0.17 Å. A measured place of H is often rough, above all where it was found with X-rays, which hardly see H and put it too near the atom that it is bonded to.", "Measured: volume 10.87 Å³/atom (200 K, diffraction)."], "notes_on_the_results": {"notes": ["DFT reaches this structure both by itself and after a learned potential has taken the relaxation's first steps. No distortion of lower symmetry was looked for, except any that an order of spins or orbitals brings, so the crystal may be unstable against one.", "Another state ties with parallel spins, which are shown by convention.", "Through its 2 O and 4 N, Co shares corners with 2 Co (Co–N–Co 113°). That count leaves out C.", "The strongest bonds, judged by their lengths, form layers, and the shortest contact between those is N–H at 2.18 Å. Between atoms other than H it is C–N at 3.08 Å.", "The magnetic order is undecided, since the lowest states are too close to rank with confidence.", "The band gap is indirect, from the zone-boundary point k = (1, 0, 0) to the zone-boundary point k = (0, 0, 0.5). Both edges of the gap belong to the minority spin. The least direct gap within one spin lies at the zone-boundary point k = (0, 0, 0.5). Here k is in the reciprocal axes of the conventional cell."]}, "run_times": {"relaxation_and_ground_state": ["The learned potential PET-OMat, first guess at the structure, which DFT may not use (48 atoms): 14 s on 4 vCPUs (Intel Xeon).", "r²SCAN+rVV10 single point, 13 runs (spin-polarised): from 10 s (48 atoms, 12 k-points, light settings) to 32 s (96 atoms, 8 k-points, light settings) on 16 vCPUs (AMD EPYC), summing to 3.6 min.", "r²SCAN+rVV10 single point (48 atoms, 12 k-points, light settings): 12 s on 4 vCPUs (AMD EPYC).", "r²SCAN+rVV10 relaxation, 5 runs (spin-polarised): from 20 s (48 atoms, 24 k-points, 2 steps) to 58 s (96 atoms, 50 k-points, 2 steps) on 16 vCPUs (AMD EPYC), summing to 3.4 min.", "r²SCAN+rVV10 single point with band energies, 2 runs (48 atoms, 100 k-points, spin-polarised): 43 s (bands at 21 k-points) and 52 s (bands at 66 k-points) on 16 vCPUs (AMD EPYC).", "Together these used 2.3 vCPU-hours."]}}